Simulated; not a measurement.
{"formula": "SrRhAs2", "space_group": "Imm2", "property": "optical response and colour of a metal", "method": {"name": "r²SCAN", "program": "dft", "known_error": "In our tests on 21 metals, its reflectance near 633 nm missed the measured one by 4 percentage points in the median, but by 19 to 28 in copper, TiN and AuAl₂, and in an earlier test by 38 in VN."}, "notes": ["The spectrum is that of independent particles, without local fields or spin–orbit coupling. The free electrons' damping isn't calculated, but taken as 0.1 eV. The transitions between bands are smeared by 0.1 eV, and their lifetimes, which would smooth peaks and dips, are left out.", "A reflectance is a flat surface's at normal incidence, and the colour is that of its mirror reflection in daylight. They and ε are means over polarisations. The film is free-standing and has that mean ε, and the sunlight is AM1.5G. The sphere is far smaller than the wavelength, and a value for a range is a mean over photon energy. The dip is the lowest clear local minimum from 390 to 750 nm, and its place is only rough.", "The lowest plasmon is taken as the first energy at which ε₁ rises through zero with an ε₂ under 2, or under 5 if that zero is sharp. The strongest peak of energy loss can lie far higher. Over 8 eV ε₁ often grazes zero, so the plasmon can be many eV wide, and another zero could have counted. Its energy hasn't been tested against measurement."], "values": {"unscreened_plasma_energy_of_free_electrons_eV": 3.04, "least_unscreened_plasma_energy_over_polarisations_eV": 1.33, "polarisation_of_plasmon_and_onset": "along a", "lowest_plasmon_eV": 15.0, "interband_onset_eV": null, "reflectance_percent": {"450 nm": 43, "550 nm": 43, "633 nm": 39, "650 nm": 39}, "permittivity_at_633_nm": {"ε1": 8.9, "ε2": 12}, "dip_in_reflectance": {"wavelength_nm": 660, "reflectance_percent": 39}, "interband_ε2": {"0.5 eV": 12, "0.75 eV": 11, "1 eV": 18, "1.25 eV": 14, "1.5 eV": 12, "2 eV": 12, "3 eV": 11, "5 eV": 6.8}, "colour_CIELAB": {"L*": 71, "a*": -2, "b*": -1, "C*": 2}, "sunlight_absorbed_by_an_opaque_piece_percent": 57, "daylight_through_a_10_nm_film_percent": 30, "width_of_hyperbolic_range_eV": 0.12, "absorption_of_a_small_sphere_in_water_um2_per_um3": {"400 to 700 nm": 13, "700 to 1350 nm": 6.4}, "mean_interband_ε2_from_800_to_2500_nm": 13}, "structure": {"cell": {"a": 4.028, "b": 21.406, "c": 4.13}, "sites": [["Sr", "4d", 0, 0.1139, 0], ["Rh", "4d", 0, 0.2506, 0.5011], ["As", "2a", 0, 0, 0.4873], ["As", "2b", 0, 0.5, 0.6006], ["As", "4d", 0, 0.3137, 1.0007]], "relaxed_in": "r²SCAN", "starting_structure": "a calculated one from the Alexandria database"}, "ground_state": {"method": "r²SCAN", "program": "dft", "energy_above_hull_meV_per_atom": 45, "magnetic_order": "none"}, "notes_on_the_results": {"notes": ["The free electrons' plasma energy is 3.04 eV (3.7 along a, 1.3 along b and 3.5 along c). The plasmon is given for light polarised along a, where the crystal conducts best. That polarisation's ε₁ first rises through zero at 0.79 eV, but with an ε₂ of 21 that is too damped to count as a plasmon. The lowest zero that is sharp, or has little loss, is the plasmon at 15.00 eV.", "Up to 8 eV, the mean ε₂ of the transitions between bands has local peaks of 17 at 1.0 eV, 15 at 2.5 eV and 7.6 at 5.4 eV. For light polarised along a, the ε₂ of the transitions between bands is already over 1 at 0.3 eV, the lowest energy that is looked at, so no onset is given. A clear window, in which it stays under 1 just above the plasmon, is looked for only where the plasmon lies under 5 eV.", "At 633 nm, by axis, ε is 6.3 + 17i along a, 7.5 + 6.8i along b and 13 + 12i along c. Depending on the polarisation, it reflects 46% along a, 30% along b and 41% along c, a contrast of 16 points.", "The absorption of a small sphere of it in water has no strong, clear peak between 0.5 and 5 eV, but rises to 58 μm² per μm³ by 5 eV. The sphere's plasmon needs ε₁ near −3.5 and a small ε₂.", "From 0.45 eV to 0.57 eV the crystal is hyperbolic: ε₁ is negative for one polarisation and positive for another, and in both larger in size than ε₂. The loss matters least at 0.47 eV, where ε is −50 + 38i along a, 4.6 + 3.1i along b and −35 + 25i along c. Its lower end is set by the positive ε₁, and just beyond it ε is 2.9 + 3.5i along b. Its upper end is set by the negative ε₁, and just beyond it ε is −18 + 18i along c.", "The remaining notes are on the crystal's structure and ground state.", "Another structure of this formula, one from Alexandria in space group Cmcm, lies 6 meV per atom below the crystal."]}, "run_times": {"this_property": ["r²SCAN single point with independent-particle optics (8 atoms, 324 k-points, 162-point k-mesh for the optics, 129 bands, k·p interpolation between the k-points): 3.1 min on 4 vCPUs (Intel Xeon)."]}}